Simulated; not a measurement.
{"formula": "Pt2CuAg", "space_group": "R-3m", "property": "Bader charges", "method": {"name": "r²SCAN, with Bader's analysis of the density", "program": "our DFT code", "known_error": "In our tests on over 100 crystals, our DFT code's and VASP's mean charges of an element differed by 0.01 e in the median, and by about 0.3 e at most, in perchlorates, where our DFT code's match a calculation with all the electrons."}, "notes": ["A Bader charge is not an oxidation state: in a salt it's usually smaller, and in an alloy it also counts how the atoms share the space.", "Our own script averages the atoms' charges, and gives any maximum of the density on a bond between two like atoms of a non-metal or metalloid to those atoms.", "Electrons between the atoms, as in an electride, count as an atom's unless the density has a maximum there.", "The values leave out spin–orbit coupling."], "values": {"mean_charges_e": {"Pt": -0.29, "Cu": 0.37, "Ag": 0.2}, "mean_basin_volumes_Å3": {"Pt": 16.9, "Cu": 10.8, "Ag": 14.7}}, "structure": {"cell": {"a": 2.76, "c": 26.96}, "sites": [["Pt", "6c", 0, 0, 0.256], ["Cu", "3a", 0, 0, 0], ["Ag", "3b", 0, 0, 0.5]], "relaxed_in": "r²SCAN", "starting_structure": "a calculated one from the Alexandria database"}, "ground_state": {"method": "r²SCAN", "program": "our DFT code", "energy_above_hull_meV_per_atom": 2, "magnetic_order": "none"}, "run_times": {"this_property": ["Our DFT code, r²SCAN single point with Bader charges (4 atoms, 3,456 k-points): 20 s on 4 vCPUs (AMD EPYC)."]}}